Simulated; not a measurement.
{"formula": "HfTiMo", "space_group": "Amm2", "property": "altermagnetism and spin splitting", "method": {"name": "r²SCAN", "program": "dft", "known_error": "Its classing of a given order agreed with a second analysis for all 137 antiferromagnets in our tests, so it is as sure as the calculated order and structure."}, "notes": ["In the calculated order, spins are parallel out to 4.49 Å, and opposed in all of the Ti2–Ti2 pairs at 4.53 Å and in all of the Ti1–Ti2 pairs at 4.53 Å. An element's sites are numbered as they come in the structure. The real crystal's pattern can be another.", "The values leave out spin–orbit coupling."], "caution": "The crystal's structure or ground state is in some doubt; see the notes after the results.", "structure": {"cell": {"a": 8.917, "b": 5.403, "c": 9.066}, "sites": [["Hf", "4c", 0.1961, 0, 0], ["Hf", "4c", 0.3197, 0, 0.3339], ["Ti", "4c", 0.2483, 0, 0.6642], ["Ti", "4d", 0, 0.2432, 0.2524], ["Mo", "2a", 0, 0, 0.4958], ["Mo", "2b", 0.5, 0, 0.8339], ["Mo", "4e", 0.5, 0.2445, 0.0809]], "relaxed_in": "r²SCAN", "starting_structure": "a calculated one from the Alexandria database"}, "values": {"is_altermagnet": false, "largest_spin_moment_within_a_sphere_μB": 0.39}, "ground_state": {"method": "r²SCAN", "program": "dft", "energy_above_hull_meV_per_atom": 51, "magnetic_order": "antiferromagnetic", "kind_of_order_is_decided_in_this_method": false}, "notes_on_the_results": {"notes": ["It isn't an altermagnet, since a translation takes one spin's atoms to the other's, which makes the two spins' bands the same at every k-point. None of the orders that were searched is one.", "The remaining notes are on the crystal's structure and ground state.", "The magnetic order is undecided, since the lowest states are too close to rank with confidence. DFT often gives a metal weak moments that the real one lacks, so this one's may not be real."]}}